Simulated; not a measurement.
{"formula": "La3ZnIn2", "space_group": "P4/mmm", "property": "orbital make-up of the electronic states", "method": {"name": "r²SCAN, with Löwdin's projections of the states", "program": "our DFT code", "known_error": "In our tests on 61 crystals, our DFT code and VASP agreed within 0.05 eV on a centre and 1 point on a share nine times in ten, but another choice of orbitals often changes a share by 10 to 60% of itself, and typically moves a centre by 0.1 eV, or by 0.3 for an early metal's d and 0.7 for a metal's p."}, "notes": ["Our DFT code projects the states on free atoms' orbitals, made orthogonal by Löwdin's method, and our own script averages over energy, so counts and shares are approximate.", "A shell's centre is the mean energy of the middle 80% of its filled states, over all its element's atoms, and its marks are the means around their 10% and 90% points. Its count includes its share of the bonds, so a formally empty shell has one too.", "In our tests against measurement (in arXiv:1505.05245 and arXiv:2007.11150), r²SCAN put the d states of Zn and Cd 1.6 to 3.2 eV too high.", "Energies are from the Fermi level, and states are counted down to −12 eV, or −17 for La 5d, Zn 3d, In 5s and In 5p. A shell may have gaps between its marks, so its centre is a mean and needn't be a level. Weight in a distant band can pull a mark far out, and the centre too.", "Densities of states are of both spins, and are converged to about 5%, except beside narrow peaks and in dips. Those at the Fermi level are averaged over about 0.1 eV, so beside a steep edge they take in its tail.", "The rest of the states lies in shells that aren't named, such as most elements' outer s, or in no orbital, as between the atoms. Most metals' empty p shells aren't projected on, so their neighbours' counts and shares take in part of that weight.", "The d shell of La is wide enough to take in part of the neighbours' states, so its weight in the filled states and at the Fermi level can be too high.", "The f shell of La is empty in the free atom, so its count is mixed in from other states, and its weight in the filled states and at the Fermi level depends much on the projection.", "These states are calculated without spin–orbit coupling, which would split In 5p."], "values": {"filled_shells": {"La 5d": {"electrons_per_atom": 2.3, "centre_eV": -1.59, "lower_mark_eV": -4.9, "upper_mark_eV": -0.2}, "La 4f": {"electrons_per_atom": 0.1, "centre_eV": -0.9, "lower_mark_eV": -3.3, "upper_mark_eV": -0.1}, "Zn 3d": {"electrons_per_atom": 9.9, "centre_eV": -7.11, "lower_mark_eV": -7.2, "upper_mark_eV": -7.0}, "In 5s": {"electrons_per_atom": 1.2, "centre_eV": -5.24, "lower_mark_eV": -6.2, "upper_mark_eV": -3.4}, "In 5p": {"electrons_per_atom": 2.0, "centre_eV": -1.34, "lower_mark_eV": -3.5, "upper_mark_eV": -0.3}}, "states_at_the_fermi_level_per_eV_per_atom": 0.7, "mean_states_per_eV_per_atom_in_ranges_from_the_fermi_level": {"−1.5 to 0 eV": 0.84, "−0.3 to 0 eV": 1.06, "0 to 0.3 eV": 0.62, "0 to 1.5 eV": 1.07}, "shares_at_the_fermi_level_percent": {"La 5d": 65, "In 5p": 20, "La 4f": 6, "In 5s": 2, "the rest": 7}, "states_at_the_fermi_level_per_eV_per_atom_of_its_element": {"La 5d": 0.91, "La 4f": 0.087, "Zn 3d": 0.013, "In 5s": 0.033, "In 5p": 0.42}}, "structure": {"cell": {"a": 3.829, "c": 12.054}, "sites": [["La", "1a", 0, 0, 0], ["La", "2g", 0, 0, 0.3513], ["Zn", "1d", 0.5, 0.5, 0.5], ["In", "2h", 0.5, 0.5, 0.1774]], "relaxed_in": "r²SCAN", "starting_structure": "a calculated one from the Alexandria database"}, "ground_state": {"method": "r²SCAN", "program": "our DFT code", "energy_above_hull_meV_per_atom": 16, "magnetic_order": "none"}, "notes_on_the_results": {"notes": ["Within 1.5 eV of the Fermi level the density of states, per eV and atom and averaged over about 0.1 eV, is highest (1.75) at +1.15 eV. Within 1.5 eV of the Fermi level it is lowest (0.30) at +0.45 eV."]}, "run_times": {"this_property": ["Our DFT code, r²SCAN single point with density of states (6 atoms, 243 k-points, 1,734-point k-mesh for the density of states): 32 s on 4 vCPUs (AMD EPYC)."]}}